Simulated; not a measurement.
{"formula": "K2RuTe3O12", "space_group": "R-3m", "property": "electric field gradients and quadrupole couplings", "method": {"name": "r²SCAN", "program": "dft", "known_error": "In our tests on 74 crystals, none a known magnet or with a U, 83 quadrupole couplings lay typically 10% from the measured ones, but small ones can be far off, and in four salts with nearly degenerate d orbitals Fe's Mössbauer splittings were mostly 1.6 to 3 times too large."}, "notes": ["The gradients are for atoms at rest. Vzz is the tensor's principal value of largest size. A coupling is the size of eQVzz/h, for the isotope's tabulated quadrupole moment Q (Stone, IAEA, INDC(NDS)-0833, 2021). A site's number counts its element's sites in the structure's order.", "Spin–orbit coupling is left out, which can move the gradients at and beside Te. In our tests it moved some heavy elements' by next to nothing, and Bi's in Bi₂Se₃ by over half.", "The gradients are those of the magnetic state, whose order, uneven filling of the orbitals or slight distortion can give a site a gradient or an asymmetry that the structure's symmetry forbids. Where it makes a site's atoms differ, the largest is given. An NQR line leaves out the hyperfine field of that order, which would split it.", "The remaining notes are on the crystal's structure and ground state.", "The magnetic orders were compared without spin–orbit coupling, which is strong on Ru, and can change which is lowest.", "r²SCAN can choose the wrong magnetic order, or give one to a crystal that really has none."], "caution": "The crystal's structure or ground state is in some doubt; see the notes after the results.", "values": {"sites": {"K": {"Vzz_1e21_V_per_m2": 0.25, "asymmetry": 0.0, "Vzz_axis": "along c", "isotope": "39K", "quadrupole_coupling_size_MHz": 0.36, "highest_NQR_line_MHz": 0.18}, "Ru": {"Vzz_1e21_V_per_m2": -15.1, "asymmetry": 0.0, "isotope": "101Ru", "quadrupole_coupling_size_MHz": 168, "highest_NQR_line_MHz": 50.5}, "Te": {"Vzz_1e21_V_per_m2": -17.1, "asymmetry": 0.16}, "O1": {"Vzz_1e21_V_per_m2": 14.1, "asymmetry": 0.55, "isotope": "17O", "quadrupole_coupling_size_MHz": 8.7, "highest_NQR_line_MHz": 2.48}, "O2": {"Vzz_1e21_V_per_m2": 13.2, "asymmetry": 0.46, "isotope": "17O", "quadrupole_coupling_size_MHz": 8.17, "highest_NQR_line_MHz": 2.36}}}, "structure": {"cell": {"a": 7.216, "c": 17.121}, "sites": [["K", "6c", 0, 0, 0.3699], ["Ru", "3a", 0, 0, 0], ["Te", "9d", 0.5, 0, 0.5], ["O", "18h", 0.1312, 0.8688, 0.1903], ["O", "18h", 0.1356, 0.8644, 0.9414]], "relaxed_in": "r²SCAN", "starting_structure": "a guess, made by putting other elements into another crystal's structure, and relaxing or resizing it with learned potentials"}, "ground_state": {"method": "r²SCAN", "program": "dft", "energy_above_hull_meV_per_atom": 0, "magnetic_order": "antiferromagnetic"}, "notes_on_the_results": {"notes": ["The remaining notes are on the crystal's structure and ground state.", "Without a U, the gap in r²SCAN of a compound with moments on an open d shell can be several times too narrow."]}, "run_times": {"this_property": ["r²SCAN single point with electric field gradients (36 atoms, 98 k-points, spin-polarised): 17 s on 16 vCPUs (AMD EPYC)."]}}